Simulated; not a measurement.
{"formula": "Zr2N2S", "space_group": "P-3m1", "property": "large polarons", "method": {"name": "r²SCAN, by Fröhlich's model and Feynman's solution of it, from the band masses, the Born charges and the vibrations at Γ", "program": "dft", "known_error": "In our tests on six simple semiconductors and halides, the electrons' coupling lay within 20% of the value that follows from measurements in five (listed by Devreese, arXiv:cond-mat/0004497) and was half of it in CuCl (whose measured phonon we took from memory), and holes, edges of d or f bands and compounds of Pb, Bi or Po weren't tested."}, "notes": ["Masses are in electron masses, at the polar phonons' energy from each band edge, and α is the Fröhlich coupling. The model leaves out short-range forces, which can trap a carrier whatever its α.", "The remaining notes are on the crystal's structure and ground state.", "A real form can lie above another if it is made at high pressure or temperature. DFT can also misrank two forms, as r²SCAN puts rutile above anatase, and hcp Co above bcc."], "caution": "Some of these results are doubtful; see the notes after them.", "values": {"electron_frohlich_coupling": 0.75, "electron_polaron_binding_meV": 49, "electron_polaron_mass_m_e": 0.5, "hole_frohlich_coupling": 0.772, "hole_polaron_binding_meV": 51, "hole_polaron_mass_m_e": 0.55, "mean_longitudinal_polar_phonon_meV": 65}, "structure": {"cell": {"a": 3.618, "c": 6.439}, "sites": [["Zr", "2d", "1/3", "2/3", 0.296], ["N", "2d", "1/3", "2/3", 0.6342], ["S", "1a", 0, 0, 0]], "relaxed_in": "r²SCAN", "starting_structure": "a measured one from the Crystallography Open Database"}, "ground_state": {"method": "r²SCAN", "program": "dft", "energy_above_hull_meV_per_atom": 11, "magnetic_order": "none"}, "notes_on_the_results": {"notes": ["ε∞ is 8.57 and ε₀ is 24.0, and 1/ε∞ − 1/ε₀, as a mean over directions, is 0.0751. The longitudinal polar modes that screen most lie between 32 and 85 meV.", "Electrons, at K: the conductivity mass is 0.43, and α uses ⟨√m⟩² = 0.45. Summed over the polar modes, α is 0.75, and with a mean phonon of 65 meV the length √(ħ/2mω) is 11.4 Å. The polaron is bound by 48.8 meV, and its mass is 0.50.", "Holes, at Γ: the conductivity mass is 0.48, and α uses ⟨√m⟩² = 0.48. Summed over the polar modes, α is 0.77, and with a mean phonon of 65 meV the length √(ħ/2mω) is 11.0 Å. The polaron is bound by 50.6 meV, and its mass is 0.55.", "With so narrow a calculated gap, ε∞ and a light band's mass can be far off, and the polarons' values with them.", "The remaining notes are on the crystal's structure and ground state.", "The crystal lies 11 meV per atom above another structure of this formula, a measured one (COD 4124514) in space group P6_3/mmc.", "At its size, the gap in r²SCAN is typically 20 to 40% too narrow, by our tests, and can be under half the real one."]}, "run_times": {"this_property": ["r²SCAN DFPT Γ-point phonons, permittivity and Born charges with their ground state (5 atoms, 243 k-points, further k-points of its own for the field's response): 32 s on 4 vCPUs (AMD EPYC).", "r²SCAN single point with band energies, 3 runs (5 atoms, 196 k-points): from 5 s (bands at 1 k-point) to 8 s (bands at 71 k-points) on 4 vCPUs (AMD EPYC), summing to 19 s.", "Together these used 3.4 vCPU-minutes."]}}